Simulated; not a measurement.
{"material": "amorphous SiO₂/largely crystalline HfO₂ with an oxide layer of 75% Gd and 25% Lu", "family": "dipole layers between amorphous silica and largely crystalline hafnia", "design": {"dopant": "Gd", "codopant": "Lu", "share": 25}, "added_cations_1e14_per_cm2": {"Gd": 5.44, "Lu": 1.81}, "method": "Learned potentials made this structure. NEP89 quenched the two films, and PET-MAD relaxed them, and then, with every mass set to 25 u, melted the middle of the stack at 5000 K, held it at 3200 K for 4.5 ps, cooled it to 1400 K in 9 ps and then to 100 K, and relaxed it. r²SCAN in VASP at 420 eV (PAW, Γ point, dipole correction) then relaxed it for up to 12 steps, towards 0.12 eV/Å. Atoms tagged 0 stayed where the potentials put them, and those tagged 2 moved as one body. A threshold shift is the vacuum step of a blank, which is the same stack with a layer of HfO₂, less this stack's. The learned potential is poor for open 4f shells, so it melted Y in place of Gd, and only the DFT relaxation tells the two apart. There Gd is trivalent, with its 4f electrons held in the core, so their levels are left out of the gap. Our DFT code has no PAW file of Eu, Gd or Yb with 4f in the core, so VASP calculated these cells. The undoped ones are our DFT code's.", "check_against_measurements": "This method missed its check: for six elements, differences between mean shifts were 0.32 V off, where 0.25 was allowed and predicting no change gives 0.44. That supports a large change's direction, and not its size. The other quantities are unchecked. Measured with Gd alone, in other stacks: about −0.35 V from a cap of unknown dose, though +0.11 V without the gate's silicon overlayer (Caraveo-Frescas et al., Applied Physics Letters, 2012). No measured shift was compared for Lu.", "limits": "There is no silicon channel, gate metal or fixed charge, and the layer was put at the interface by hand. The potentials have no explicit long-range electrostatics. PET-MAD's energies favour large dipoles more than r²SCAN's do, so it probably exaggerates differences between layers. The slab's free faces can set its gap. The melt's height is fixed by an assumed volume for each oxide, which the added thickness mostly repeats.", "note": "This is one small glass. Its step scatters from glass to glass by 0.6 to 1.2 V, depending on the layer, so only the mean of many is a prediction. A state's shares are of its weight inside VASP's PAW spheres, and another division would give other shares.", "zero_of_the_shifts": "The blank only adds HfO₂ to HfO₂, which should shift nothing, yet its vacuum step lies 0.26 ± 0.05 V from that of the stack with no layer, for an unknown cause. So the zero of these shifts is unsure by about that much, and those from the blank were mostly more negative than the measured ones.", "threshold_shift_of_all_cells_V": {"mean": -0.464, "standard_error": 0.085, "cells": 128, "mean_from_the_stack_with_no_layer": -0.2}, "r2SCAN": {"vacuum_step_hafnia_less_silica_eV": -0.882, "slab_gap_eV": 4.159, "highest_filled_state_shares": {"Si": 0.0, "O": 0.93, "Hf": 0.0, "Gd": 0.01, "Lu": 0.06}, "lowest_empty_state_shares": {"Si": 0.0, "O": 0.16, "Hf": 0.84, "Gd": 0.01, "Lu": 0.0}, "threshold_shift_V": -0.646, "largest_force_left_eV_per_angstrom": 0.331, "dopants": {"Gd": {"effective_coordination_number": 5.4, "oxygen_bond_angstrom": 2.28, "share_of_its_oxygens_on_Si": 0.28, "share_of_its_oxygens_on_Hf": 0.68}, "Lu": {"effective_coordination_number": 4.29, "oxygen_bond_angstrom": 2.118, "share_of_its_oxygens_on_Si": 0.67, "share_of_its_oxygens_on_Hf": 0.44}}, "Si_O_Si_bridges": 42, "oxygens_on_one_Si": 12, "O_O_bonds": 0}, "structure_from_the_learned_potentials": {"cell_angstrom": [10.5, 10.5, 29.0], "elements": "Si O O O O O O O O O Si O Si O O Si Si Si O O O O Si O O O O O Si O O Si O O O Si Si O O O O O O O O Si O Si O O Si Si Si O Si Si Si Si O O Si O O Si O O O Si O O Si O O O Hf Hf Hf O O Hf Hf O O O O Hf O O O Hf O O Hf O O O Hf O O Hf Hf Hf O Hf O O O O Hf O Hf O O O Hf Hf O O O O Hf O Hf O Hf O O O O Hf O O O O O O O Hf O O O O Hf Hf O Gd O Gd O Gd Lu O Gd O O O O Lu Gd O O O O Gd", "tags": "10111111100010110000100100100100111111000100100010111111100011001100011121121111111122221112121212122121122122222111212221212212122211211121122211111111111111111111", "positions_angstrom": [[9.569, 0.928, 16.198], [1.604, 3.578, 8.697], [8.982, 1.748, 9.615], [0.266, 3.315, 10.871], [7.2, 5.596, 12.153], [7.948, 9.884, 10.091], [6.826, 0.151, 12.617], [5.381, 4.369, 10.375], [5.316, 9.743, 10.685], [5.848, 6.997, 9.06], [1.526, 3.075, 7.164], [8.261, 9.441, 5.433], [9.454, 2.396, 11.028], [1.726, 1.472, 7.099], [9.441, 6.791, 12.466], [9.405, 6.55, 14.128], [8.939, 3.014, 6.079], [4.393, 4.19, 7.106], [9.164, 0.213, 7.556], [5.529, 4.785, 6.048], [4.663, 1.724, 10.196], [5.599, 0.946, 6.262], [9.341, 0.075, 5.938], [9.812, 9.421, 13.032], [7.541, 5.536, 7.617], [2.897, 3.779, 6.501], [4.688, 3.055, 12.558], [0.413, 10.182, 5.677], [8.28, 0.438, 8.877], [2.204, 6.606, 12.559], [4.138, 5.215, 8.339], [7.196, 8.347, 6.065], [1.343, 5.638, 10.245], [7.228, 8.223, 11.895], [0.267, 9.938, 10.402], [0.152, 10.344, 12.021], [1.594, 9.509, 9.572], [0.043, 2.23, 16.237], [1.435, 9.415, 7.917], [3.192, 10.084, 6.028], [8.231, 4.339, 5.376], [9.781, 1.231, 12.062], [5.116, 2.912, 7.802], [6.744, 0.899, 8.591], [8.275, 6.754, 9.936], [7.1, 5.345, 6.058], [7.702, 2.66, 7.103], [7.386, 6.855, 8.561], [2.76, 0.049, 9.996], [7.171, 6.848, 5.378], [1.503, 4.044, 10.204], [4.888, 5.767, 9.637], [4.448, 3.121, 10.967], [8.384, 3.375, 11.74], [4.349, 0.172, 9.778], [8.075, 6.86, 11.57], [6.823, 9.696, 11.289], [1.708, 10.411, 6.66], [7.702, 8.119, 7.595], [9.097, 1.572, 5.287], [7.83, 4.297, 12.939], [6.894, 3.405, 13.896], [4.488, 10.1, 8.257], [6.295, 1.896, 7.4], [2.021, 8.068, 10.126], [1.606, 0.077, 12.638], [5.653, 8.899, 6.083], [4.717, 10.113, 6.648], [10.487, 3.394, 6.59], [2.902, 3.677, 10.947], [2.269, 6.752, 10.978], [3.892, 6.394, 10.741], [4.785, 5.94, 23.712], [1.187, 5.926, 20.01], [6.024, 7.366, 15.299], [6.224, 9.443, 22.186], [2.248, 6.968, 15.747], [6.494, 2.404, 20.093], [4.308, 7.308, 16.625], [7.768, 0.684, 19.603], [2.584, 7.645, 19.59], [2.564, 8.672, 15.035], [3.861, 0.963, 17.786], [6.559, 5.936, 20.018], [2.343, 5.942, 23.661], [0.973, 2.442, 22.18], [10.035, 9.441, 23.712], [5.109, 0.692, 21.894], [6.605, 7.804, 17.98], [5.275, 2.381, 18.346], [9.041, 5.948, 19.811], [10.358, 7.692, 21.898], [2.731, 0.652, 19.495], [5.11, 7.69, 21.899], [1.194, 0.729, 18.227], [10.359, 4.192, 21.896], [10.44, 9.491, 18.271], [2.343, 2.442, 23.654], [8.155, 7.507, 14.667], [8.889, 4.19, 23.289], [6.226, 2.441, 22.191], [7.928, 4.205, 19.646], [10.035, 5.941, 23.712], [7.822, 7.755, 19.55], [1.187, 9.268, 19.924], [5.109, 4.19, 21.898], [2.385, 0.689, 21.699], [5.106, 6.862, 13.737], [0.974, 5.942, 22.186], [2.343, 9.445, 23.659], [3.637, 4.189, 23.286], [7.594, 2.444, 23.668], [7.637, 4.187, 21.705], [5.427, 2.664, 16.094], [2.706, 4.168, 19.582], [10.45, 5.914, 18.387], [7.637, 0.697, 21.705], [1.269, 2.55, 20.029], [7.636, 7.691, 21.704], [4.784, 9.44, 23.71], [3.637, 0.69, 23.284], [9.182, 0.761, 17.826], [6.223, 5.94, 22.188], [1.581, 7.327, 17.736], [3.638, 7.69, 23.288], [7.594, 9.445, 23.659], [3.718, 6.02, 19.586], [2.387, 4.193, 21.7], [9.489, 7.681, 18.037], [8.888, 7.691, 23.288], [10.037, 2.44, 23.709], [10.358, 0.691, 21.894], [3.692, 9.275, 19.246], [3.29, 1.483, 14.784], [4.784, 2.439, 23.713], [1.37, 4.162, 17.974], [6.525, 0.78, 18.044], [0.046, 2.534, 18.374], [7.594, 5.942, 23.661], [10.421, 10.04, 16.019], [9.039, 2.442, 19.743], [2.386, 7.691, 21.704], [0.974, 9.442, 22.184], [8.889, 0.691, 23.289], [9.284, 4.264, 17.876], [3.074, 3.172, 16.113], [0.251, 6.648, 15.036], [7.497, 3.787, 16.01], [6.527, 5.623, 16.113], [5.25, 9.547, 17.568], [1.78, 10.486, 14.648], [8.842, 4.941, 14.13], [3.899, 5.35, 13.056], [6.134, 9.423, 15.427], [6.557, 9.468, 20.078], [2.949, 5.11, 15.078], [9.035, 9.539, 19.675], [8.072, 9.679, 14.138], [5.449, 1.633, 14.107], [6.679, 3.944, 18.11], [3.799, 2.402, 19.865], [8.285, 1.064, 15.259], [3.994, 4.021, 17.939], [5.394, 5.867, 18.064]]}, "structure_after_r2SCAN": {"cell_angstrom": [10.5, 10.5, 29.0], "elements": "Si O O O O O O O O O Si O Si O O Si Si Si O O O O Si O O O O O Si O O Si O O O Si Si O O O O O O O O Si O Si O O Si Si Si O Si Si Si Si O O Si O O Si O O O Si O O Si O O O Hf Hf Hf O O Hf Hf O O O O Hf O O O Hf O O Hf O O O Hf O O Hf Hf Hf O Hf O O O O Hf O Hf O O O Hf Hf O O O O Hf O Hf O Hf O O O O Hf O O O O O O O Hf O O O O Hf Hf O Gd O Gd O Gd Lu O Gd O O O O Lu Gd O O O O Gd", "tags": "10111111100010110000100100100100111111000100100010111111100011001100011121121111111122221112121212122121122122222111212221212212122211211121122211111111111111111111", "positions_angstrom": [[9.773, 0.85, 15.883], [1.604, 3.578, 8.697], [9.002, 1.753, 9.549], [0.437, 3.084, 10.905], [7.216, 5.603, 12.125], [7.978, 9.837, 10.034], [6.949, 0.081, 12.556], [5.387, 4.414, 10.398], [5.362, 9.711, 10.677], [5.848, 6.997, 9.06], [1.526, 3.075, 7.164], [8.261, 9.441, 5.433], [9.501, 2.366, 10.955], [1.726, 1.472, 7.099], [9.553, 6.676, 12.309], [9.556, 6.462, 13.969], [8.939, 3.014, 6.079], [4.393, 4.19, 7.106], [9.164, 0.213, 7.556], [5.529, 4.785, 6.048], [4.684, 1.695, 10.136], [5.599, 0.946, 6.262], [9.341, 0.075, 5.938], [9.823, 9.267, 12.765], [7.541, 5.536, 7.617], [2.897, 3.779, 6.501], [4.774, 2.983, 12.493], [0.413, 10.182, 5.677], [8.28, 0.438, 8.877], [2.346, 6.622, 12.654], [4.138, 5.215, 8.339], [7.196, 8.347, 6.065], [1.324, 5.56, 10.405], [7.286, 8.164, 11.825], [0.264, 10.069, 10.295], [0.1, 10.372, 11.923], [1.583, 9.483, 9.571], [0.46, 1.971, 15.836], [1.435, 9.415, 7.917], [3.192, 10.084, 6.028], [8.231, 4.339, 5.376], [9.607, 1.185, 12.028], [5.116, 2.912, 7.802], [6.744, 0.899, 8.591], [8.32, 6.713, 9.881], [7.1, 5.345, 6.058], [7.702, 2.66, 7.103], [7.386, 6.855, 8.561], [2.81, -0.07, 10.039], [7.171, 6.848, 5.378], [1.552, 3.985, 10.229], [4.87, 5.79, 9.623], [4.498, 3.079, 10.926], [8.516, 3.529, 11.472], [4.38, 0.128, 9.781], [8.143, 6.826, 11.506], [6.884, 9.636, 11.245], [1.708, 10.411, 6.66], [7.702, 8.119, 7.595], [9.097, 1.572, 5.287], [7.938, 4.27, 12.77], [7.048, 3.269, 13.628], [4.488, 10.1, 8.257], [6.295, 1.896, 7.4], [1.836, 8.031, 10.214], [1.512, 0.228, 12.573], [5.653, 8.899, 6.083], [4.717, 10.113, 6.648], [10.487, 3.394, 6.59], [2.984, 3.664, 10.897], [2.231, 6.74, 11.068], [3.847, 6.443, 10.679], [5.019, 5.775, 23.305], [1.394, 5.763, 19.599], [6.22, 7.315, 15.124], [6.458, 9.278, 21.778], [2.452, 6.97, 15.324], [6.727, 2.248, 19.719], [4.5, 7.306, 16.387], [8.013, 0.586, 19.222], [2.796, 7.48, 19.196], [2.67, 8.771, 14.876], [4.129, 0.75, 17.514], [6.816, 5.8, 19.655], [2.578, 5.777, 23.254], [1.208, 2.277, 21.773], [10.27, 9.277, 23.305], [5.343, 0.528, 21.487], [6.931, 7.576, 17.557], [5.481, 2.232, 17.982], [9.285, 5.785, 19.368], [10.592, 7.527, 21.49], [2.957, 0.505, 19.144], [5.344, 7.526, 21.492], [1.435, 0.534, 17.851], [10.594, 4.028, 21.489], [10.65, 9.34, 17.903], [2.578, 2.277, 23.246], [8.341, 7.439, 14.51], [9.124, 4.025, 22.882], [6.461, 2.277, 21.783], [8.177, 4.07, 19.272], [10.27, 5.776, 23.305], [8.093, 7.581, 19.147], [1.371, 9.058, 19.538], [5.344, 4.026, 21.491], [2.619, 0.524, 21.291], [5.208, 7.067, 13.558], [1.209, 5.778, 21.779], [2.578, 9.28, 23.252], [3.871, 4.024, 22.879], [7.829, 2.279, 23.261], [7.872, 4.022, 21.298], [5.62, 2.523, 15.871], [2.929, 4.022, 19.219], [10.7, 5.763, 17.949], [7.871, 0.532, 21.298], [1.498, 2.373, 19.646], [7.87, 7.526, 21.297], [5.019, 9.276, 23.302], [3.872, 0.525, 22.877], [9.44, 0.728, 17.504], [6.458, 5.775, 21.781], [1.817, 7.146, 17.345], [3.873, 7.525, 22.88], [7.828, 9.28, 23.252], [3.924, 5.852, 19.294], [2.621, 4.028, 21.292], [9.74, 7.532, 17.681], [9.123, 7.526, 22.881], [10.272, 2.275, 23.302], [10.592, 0.526, 21.487], [3.892, 9.125, 19.032], [3.447, 1.419, 14.565], [5.019, 2.274, 23.305], [1.605, 3.984, 17.592], [6.806, 0.696, 17.672], [0.293, 2.375, 18.033], [7.829, 5.778, 23.254], [10.416, 9.862, 15.668], [9.288, 2.322, 19.398], [2.621, 7.526, 21.296], [1.208, 9.277, 21.777], [9.124, 0.526, 22.881], [9.537, 4.073, 17.475], [3.112, 3.161, 15.8], [0.408, 6.51, 14.866], [7.688, 3.608, 15.74], [6.613, 5.454, 15.7], [5.519, 9.387, 17.428], [1.879, 10.582, 14.541], [8.98, 4.858, 13.96], [4.255, 5.375, 12.873], [6.409, 9.354, 15.244], [6.77, 9.31, 19.626], [3.235, 5.098, 14.836], [9.238, 9.414, 19.256], [8.248, 9.627, 14.045], [5.586, 1.462, 13.948], [6.884, 3.826, 17.804], [4.007, 2.264, 19.513], [8.473, 1.119, 15.007], [4.194, 3.87, 17.61], [5.564, 5.707, 17.733]]}, "run_times": ["melt and quench of 2 cells with the learned potential PET-MAD, 64 runs (164 atoms): 1,991 to 5,593 s each on 4 vCPUs (AMD EPYC, Intel Xeon).", "r²SCAN relaxation in VASP, 128 runs (164 atoms): 2,190 to 6,919 s each on 16 vCPUs (AMD EPYC, Intel Xeon).", "a step, with no result as it stopped with an error, 8 runs: 3,705 to 4,633 s each on 16 vCPUs (AMD EPYC, Intel Xeon)."]}